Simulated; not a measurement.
{"formula": "BaLaI4", "space_group": "C2/c", "property": "band gap", "method": {"name": "HSE06, without phonons or spin–orbit coupling, but for the values that name the coupling", "program": "dft", "known_error": "In our tests HSE06 closed several narrow gaps, of up to 0.3 eV, and an optical one of 0.75 eV. A zero can also be false where the real crystal has a lower symmetry."}, "notes": ["The calculation keeps the crystal's symmetry, so it could miss a gap that needs orbitals or charges to order, or atoms to pair."], "caution": "The crystal's structure or ground state is in some doubt; see the notes after the results.", "values": {"band_gap_eV": 0.0, "band_gap_with_spin_orbit_eV": 0.0}, "structure": {"cell": {"a": 10.37, "b": 15.08, "c": 7.447, "beta": 122.63}, "sites": [["Ba", "4e", 0, 0.1349, 0.25], ["La", "4e", 0, 0.4989, 0.25], ["I", "8f", 0.1168, 0.3241, 0.5892], ["I", "8f", 0.2019, 0.064, 0.7791]], "relaxed_in": "r²SCAN+rVV10", "starting_structure": "a measured one from the Crystallography Open Database"}, "ground_state": {"method": "r²SCAN+rVV10", "program": "dft", "energy_above_hull_meV_per_atom": 0, "band_gap_eV": 0.0, "band_gap_with_spin_orbit_eV": 0.0, "magnetic_order": "none"}, "notes_on_the_results": {"notes": ["The valence and conduction bands overlap, by at least 0.11 eV.", "When HSE06 is made self-consistent with spin–orbit coupling, any gap is still under 0.05 eV.", "The remaining notes are on the crystal's structure and ground state.", "The ground state's bands, in r²SCAN+rVV10, touch or overlap only slightly, and that functional can close a real gap."]}, "run_times": {"this_property": ["HSE06 single point with band energies (12 atoms, 36 k-points, bands at 3 k-points): 3.8 min on 32 vCPUs (AMD EPYC).", "HSE06+SOC single point with band energies (12 atoms, 36 k-points, bands at 2 k-points): 3.8 h on 16 vCPUs (AMD EPYC).", "Together these used 63 vCPU-hours."]}}